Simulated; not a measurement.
{"formula": "Pb7O4(BO3)Br3", "space_group": "C2/c", "property": "relaxed structure and ground state", "method": {"name": "rVV10", "program": "VASP 6.6.1", "in_general": "The crystal is relaxed with density functional theory in VASP, a plane-wave PAW code, using rVV10, a nonlocal van der Waals functional, with spin. DFT starts from a learned potential's guess (PET-MAD or PET-OMat) where that lies near the starting structure, and from the starting structure too where the guess goes far. A few collinear magnetic orders are tried wherever a moment survives, and the relaxation keeps the starting symmetry unless such an order lowers it. All this is at 0 K, for perfectly ordered crystals, without zero-point energy, spin–orbit coupling or a Hubbard U. VASP gives the energies, forces and stresses, and our own optimiser moves the atoms and the cell, with the stress corrected for the finite cutoff.", "caveats": ["Spin–orbit coupling, which is left out, may narrow this gap. In our tests on 186 insulators with lead, pooled over methods from PBE and r²SCAN to hybrids and G₀W₀, it took 0.3 eV off the gap in the median, and up to 1.4."]}, "values": {"volume_Å3_per_atom": 22.09, "density_g_per_cm3": 7.57, "formation_energy_eV_per_atom": -1.419, "band_gap_eV": 1.67, "least_direct_gap_eV": 1.72, "magnetic_order": "none"}, "structure": {"cell": {"a": 16.407, "b": 9.07, "c": 21.532, "beta": 96.85}, "sites": [["Pb", "8f", 0.0328, 0.153, 0.9466], ["Pb", "8f", 0.0369, 0.2396, 0.1154], ["Pb", "8f", 0.113, 0.4609, 0.5146], ["Pb", "8f", 0.1142, 0.3629, 0.6842], ["Pb", "8f", 0.1405, 0.2342, 0.2826], ["Pb", "8f", 0.1908, 0.0642, 0.5761], ["Pb", "8f", 0.2298, 0.1661, 0.8548], ["B", "8f", 0.2181, 0.0011, 0.7149], ["O", "8f", 0.0149, 0.3472, 0.019], ["O", "8f", 0.0648, 0.0457, 0.0501], ["O", "8f", 0.1024, 0.2603, 0.5881], ["O", "8f", 0.1412, 0.423, 0.125], ["O", "8f", 0.1904, 0.1094, 0.1729], ["O", "8f", 0.2308, 0.0341, 0.2784], ["O", "8f", 0.2315, 0.1431, 0.6949], ["Br", "4c", 0.25, 0.25, 0], ["Br", "4e", 0, 0.9589, 0.25], ["Br", "8f", 0.0781, 0.4584, 0.8461], ["Br", "8f", 0.169, 0.1423, 0.4185]], "relaxed_in": "rVV10", "starting_structure": "a measured one from the Crystallography Open Database", "before_relaxation": {"space_group": "C2/c", "cell": {"a": 16.197, "b": 8.928, "c": 21.278, "beta": 97.88}, "sites": [["Pb", "8f", 0.0327, 0.1523, 0.9465], ["Pb", "8f", 0.0384, 0.2387, 0.1143], ["Pb", "8f", 0.1122, 0.4602, 0.5144], ["Pb", "8f", 0.1144, 0.3654, 0.6833], ["Pb", "8f", 0.1393, 0.2347, 0.2827], ["Pb", "8f", 0.1901, 0.0647, 0.5756], ["Pb", "8f", 0.2295, 0.1655, 0.8533], ["B", "8f", 0.2165, 0.0036, 0.716], ["O", "8f", 0.0158, 0.3455, 0.0181], ["O", "8f", 0.066, 0.0442, 0.0491], ["O", "8f", 0.1024, 0.2611, 0.5892], ["O", "8f", 0.1428, 0.4212, 0.1253], ["O", "8f", 0.1899, 0.1037, 0.1706], ["O", "8f", 0.2286, 0.0388, 0.279], ["O", "8f", 0.2336, 0.1463, 0.6986], ["Br", "4c", 0.25, 0.25, 0], ["Br", "4e", 0, 0.9516, 0.25], ["Br", "8f", 0.0765, 0.4611, 0.8505], ["Br", "8f", 0.1693, 0.1418, 0.417]]}}, "measured": ["Measured at an unlisted temperature: a = 16.197 Å, b = 8.928 Å, c = 21.278 Å and β = 97.88° (Dong et al., Inorganic Chemistry, 2013; COD 4336254). The relaxed volume is 4.4% larger. In the measured cell, the relaxed fractional coordinates put every atom within 0.11 Å of its measured place."], "notes_on_the_results": {"notes": ["Relaxed Pb₇O₄(BO₃)Br₃: space group C2/c, 72 atoms in the primitive cell, 22.09 Å³ per atom, 7.57 g/cm³", "Neighbours: Pb1 has 4 O at 2.39 to 2.46 Å, 3 Br (1 at 3.59, 1 at 3.65 and 1 at 3.72 Å) and 6 Pb at 3.71 to 3.96 Å [1 more Br at 4.32 Å]. Pb2 has 4 O (3 at 2.28 to 2.38 and 1 at 2.92 Å), 3 Br (2 at 3.48 and 1 at 3.96 Å) and 9 Pb at 3.71 to 4.04 Å [1 more Br at 4.53 Å]. Pb3 has 4 O at 2.37 to 2.59 Å and 4 Br at 3.49 to 3.81 Å [PbO₄Br₄ square antiprism]. Pb4 has 4 O (2 at 2.26 to 2.39 and 2 at 2.74 to 2.76 Å, the nearest two 81° apart), 3 Br (1 at 3.26, 1 at 3.71 and 1 at 3.83 Å) and 1 Pb at 3.76 Å [1 more Br at 4.41 Å]. Pb5 has 3 O (1 at 2.35, 1 at 2.37 and 1 at 2.83 Å, the nearest two 80° apart) and 3 Br (1 at 3.02, 1 at 3.32 and 1 at 3.41 Å). Pb6 has 4 O (2 at 2.30 to 2.33 and 2 at 2.61 to 2.66 Å, the nearest two 79° apart) and 3 Br (1 at 3.44, 1 at 3.48 and 1 at 3.51 Å) [1 more Br at 4.07 Å]. Pb7 has 3 O (1 at 2.26, 1 at 2.45 and 1 at 2.53 Å) and 3 Br (1 at 3.20, 1 at 3.32 and 1 at 3.63 Å) [1 more O at 3.45 Å]. B has 3 O (1 at 1.38, 1 at 1.39 and 1 at 1.40 Å). O1, O2 and O3 have 4 Pb at 2.26 to 2.46 Å. O4 has 4 Pb at 2.26 to 2.59 Å. O5 has 1 B at 1.39 Å and 4 Pb at 2.53 to 2.92 Å. O6 has 1 B at 1.40 Å and 3 Pb (1 at 2.35, 1 at 2.45 and 1 at 2.74 Å). O7 has 1 B at 1.38 Å and 3 Pb (1 at 2.37, 1 at 2.66 and 1 at 2.76 Å). Br1 has 8 Pb at 3.20 to 3.72 Å. Br2 has 6 Pb (2 at 3.41, 2 at 3.83 and 2 at 3.96 Å, the nearest two 86° apart). Br3 has 7 Pb at 3.26 to 3.71 Å. Br4 has 6 Pb at 3.02 to 3.59 Å. The shortest Pb–B distance is 2.96 Å.", "Formation energy: −1.419 eV per atom, from fcc Pb (space group Fm-3m), α-rhombohedral B (space group R-3m), O₂ molecules and solid Br₂ (space group Cmce).", "Magnetism: no moments survive from a start with parallel spins.", "Band gap (rVV10): 1.67 eV, indirect, from a point near k = (0.13, 0.4, 0) to Γ. At their nearest, the two edges' k-points lie 0.28 Å⁻¹ apart. The least direct gap is 1.72 eV, at Γ. Spin–orbit coupling, which is left out, may narrow this gap. In our tests on 186 insulators with lead, pooled over methods from PBE and r²SCAN to hybrids and G₀W₀, it took 0.3 eV off the gap in the median, and up to 1.4. Here k is in the reciprocal axes of the conventional cell."]}, "run_times": {"this_calculation": ["The learned potential PET-MAD, first guess at the structure, which DFT may not use (72 atoms): 17 s on 4 vCPUs (AMD EPYC).", "VASP, rVV10 single point (72 atoms, 4 k-points, spin-polarised, light settings): 17 min on 32 vCPUs (AMD EPYC).", "The learned potential PET-OMat, finite-difference Hessian to precondition DFT's relaxation, 2 runs (72 atoms): 17 to 29 s each on 4 vCPUs.", "VASP, rVV10 relaxation, 2 runs (72 atoms): 73 min (16 k-points, 3 steps) and 1.9 h (4 k-points, 7 steps) on 32 vCPUs (AMD EPYC).", "VASP, rVV10 single point with band energies (72 atoms, 9 k-points, bands at 46 k-points): 2.1 h on 32 vCPUs (AMD EPYC).", "Together these used 177 vCPU-hours."]}}